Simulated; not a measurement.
{"formula": "AgSnF5", "space_group": "C2/c", "property": "spin–orbit splittings at the band edges", "method": {"name": "r²SCAN with spin–orbit coupling", "program": "dft", "known_error": "In our tests on 11 semiconductors with no atom heavier than tellurium, r²SCAN's split-off energies were typically 5% under the measured ones (in Carrier and Wei, arXiv:cond-mat/0403409), while its gaps are usually too narrow, and its spin splittings have had only one test against measurement (Sakano et al., arXiv:1205.3005)."}, "notes": ["The bands, and so the gap, were made self-consistent with spin–orbit coupling, with no atom moved.", "The crystal has an inversion, which with time reversal keeps every level twofold, so no band's spins are split.", "The remaining notes are on the crystal's structure and ground state.", "r²SCAN puts Cu's and Ag's filled d levels too high, so such a compound's gap is typically 1 to 2 eV too narrow, and can close."], "values": {"r²SCAN_gap_without_the_coupling_eV": 1.84, "r²SCAN_gap_with_the_coupling_eV": 1.76, "valence_top_at": "Γ", "conduction_bottom_at": "Γ", "valence_spin_splitting_meV": 0, "valence_spin_splitting_coefficient_α_eV_Å": 0, "conduction_spin_splitting_meV": 0, "conduction_spin_splitting_coefficient_α_eV_Å": 0}, "structure": {"cell": {"a": 9.198, "b": 6.723, "c": 8.168, "beta": 113.83}, "sites": [["Ag", "4e", 0, 0.4852, 0.25], ["Sn", "4a", 0, 0, 0], ["F", "4e", 0, 0.0305, 0.25], ["F", "8f", 0.0453, 0.2842, 1.003], ["F", "8f", 0.2248, 0.0605, 0.6089]], "relaxed_in": "r²SCAN", "starting_structure": "a calculated one from the Alexandria database"}, "ground_state": {"method": "r²SCAN", "program": "dft", "energy_above_hull_meV_per_atom": 2, "magnetic_order": "none"}, "notes_on_the_results": {"notes": ["Without the coupling, the valence edge at Γ has three levels within 202 meV. With it, the second pair of levels there lies 78 meV lower than the first, and the third 210 meV lower. The closest fit to one threefold level has a split-off energy of 51 meV. That doesn't count as a value, since unrelated levels can fit an energy so far under their spread by chance.", "Without the coupling, the conduction edge isn't a threefold level that lies clear of the other bands, so it gets no split-off energy."]}, "run_times": {"this_property": ["r²SCAN+SOC single point with band energies (14 atoms, 48 k-points, with a search for the band edges over many further k-points): 10 s on 16 vCPUs (AMD EPYC)."]}}